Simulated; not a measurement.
{"formula": "Sn2Ta2O7", "space_group": "Fd-3m", "property": "the gap and the moments in a hybrid functional", "method": {"name": "a hybrid functional, starting from the crystal as relaxed in r²SCAN", "program": "dft", "settings": {"hybrid": "PBE0"}, "run_in": "PBE0", "as_run": ["The DFT code calculated the crystal as relaxed in r²SCAN, with no atom moved, in PBE0, which has 25% exact exchange at every range, with the rest of exchange and correlation from PBE."], "in_general": "Bands and any moments are made self-consistent in the hybrid from the ground state's magnetic order, with atoms held and without spin–orbit coupling. The less a crystal screens, the more exact exchange it needs. In our tests against 125 nonmagnetic solids' measured gaps, HSE06 was mostly nearer where PBE0 gave under 5 eV, which averaged 0.5 too wide. PBE0 was nearer above. Beyond 6.5 eV both fell short. The DFT code gives the levels and the moments, and our own scripts find the band edges among them."}, "notes": ["The DFT code calculated the crystal as relaxed in r²SCAN, with no atom moved, in PBE0, which has 25% exact exchange at every range, with the rest of exchange and correlation from PBE."], "structure": {"origin_choice": 2, "cell": {"a": 10.629}, "sites": [["Sn", "16c", 0, 0, 0], ["Ta", "16d", 0.5, 0.5, 0.5], ["O", "8a", 0.125, 0.125, 0.125], ["O", "48f", 0.4377, 0.125, 0.125]], "relaxed_in": "r²SCAN", "starting_structure": "a calculated one from the Materials Project"}, "values": {"band_gap_by_PBE0_in_eV": 3.03}, "notes_on_the_results": {"notes": ["Band gap (PBE0): 3.03 eV, indirect, from L to Γ. The least direct gap is 3.17 eV, at L. r²SCAN's own gap is 1.65 eV, and its least direct gap is 1.80 eV."]}, "run_times": {"this_calculation": ["PBE0 single point with band energies (22 atoms, 3×3×3 k-mesh, bands at 3 k-points): 60 s on 16 vCPUs (Intel Xeon)."]}}